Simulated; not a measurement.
{"formula": "Ag5IO6", "space_group": "R-3c", "property": "a calculation that gave no result", "of": "the paramagnet's gap, local moments and mass enhancement, from its d electrons' repulsion", "method": {"name": "DFT+DMFT, starting from the crystal as relaxed in r²SCAN", "program": "Quantum ESPRESSO 7.5", "settings": {"double_counting": "following", "bands": "pbesol", "kelvin": 600, "anion_u": true}, "in_general": "Dynamical mean-field theory solves open d shells' density–density repulsion by quantum Monte Carlo, without magnetic order, spin–orbit coupling or correlations between atoms. It starts from DFT, with a fixed U lowering anions' p levels. U is from linear response (±0.5 eV), and J 70% of the atom's. Gaps are mostly within 1 eV of measurement (Fe₂O₃'s is nearly doubled), γ within about threefold. Some Mott insulators stay metallic. This calculation starts from PBEsol's bands. In our tests its gaps on r²SCAN's and PBEsol's bands differed by up to about 0.8 eV, either way. On r²SCAN's its γ was lower in 9 of 10 metals, typically by 15%, and so further below measurement in 8. On r²SCAN's bands over a third of the high-spin oxides of Mn, Fe and Co didn't settle, and so got no values. On PBEsol's, the fluoride MnF₂'s gap is 2 to 4 eV too narrow. Quantum ESPRESSO gives the bands and U. TRIQS gives the orbitals and lattice sums, and w2dynamics the Monte Carlo, which TRIQS repeats. Our own scripts run the loop, fit the self-energy, and derive gaps, masses and γ."}, "notes": ["Its times may leave out other runs that it had begun."], "structure": {"cell": {"a": 5.9, "c": 32.557}, "sites": [["Ag", "12c", 0, 0, 0.1486], ["Ag", "18e", 0.2962, 0, 0.25], ["I", "6b", 0, 0, 0], ["O", "36f", 0.051, 0.2873, 0.4666]], "relaxed_in": "r²SCAN", "starting_structure": "a measured one from the Crystallography Open Database"}, "notes_on_the_results": {"notes": ["In PBEsol without spin, the d shells of Ag1 and Ag2 have under 0.25 states in the nearest 1.5 eV of the filled bands or of the empty ones. That is this method's cut-off, so it finds no open shell to correlate."]}, "run_times": {"this_calculation": ["Quantum ESPRESSO, PBEsol ground state with its orbital projections (24 atoms): 2.1 min on 16 vCPUs (AMD EPYC)."]}}